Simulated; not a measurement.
{"formula": "Zr4Fe2N", "space_group": "Fd-3m", "property": "dilute substitutional solute", "of": {"solute": "P"}, "method": {"name": "r²SCAN supercell, relaxed in a fixed cell and corrected for its strain", "program": "dft", "known_error": "In pure non-magnetic metals, plain r²SCAN missed 22 measured heats of solution by 0.13 eV on average and up to 0.5, 32 changes of volume by 0.6 Å³ and up to 3.8, with transition metals' the worst, and 18 bindings with a vacancy by 0.07 eV and up to 0.2, and all three heats at saturation were 0.3 to 0.7 eV too high; no compound was checked; no magnet was checked in this functional."}, "notes": ["One atom of P took the place of one of Fe or Zr or N in an antiferromagnetic supercell of 56 atoms that repeats every 8.7 Å, and the atoms were relaxed in the fixed cell. Each of nine unlike sites was calculated.", "An element's sites are numbered in the order in which the structure lists them.", "The remaining notes are on the crystal's structure and ground state.", "r²SCAN can give a metal moments that are too large, or that the real one lacks, and can choose the wrong order."], "caution": "The crystal's structure or ground state is in some doubt; see the notes after the results.", "values": {"replaces": "Fe", "heat_of_solution_from_its_element_eV": -3.01, "chemical_potential_of_the_replaced_atom_for_that_heat_from_its_element_eV": -0.3, "heat_of_solution_at_saturation_eV": 0.75, "change_of_volume_Å3_per_solute_atom": 4.2}, "structure": {"origin_choice": 2, "cell": {"a": 12.255}, "sites": [["Zr", "16c", 0, 0, 0], ["Zr", "48f", 0.441, 0.125, 0.125], ["Fe", "32e", 0.2064, 0.2064, 0.2064], ["N", "16d", 0.5, 0.5, 0.5]], "relaxed_in": "r²SCAN", "starting_structure": "a calculated one from the Materials Project"}, "ground_state": {"method": "r²SCAN", "program": "dft", "energy_above_hull_meV_per_atom": 55, "magnetic_order": "antiferromagnetic"}, "notes_on_the_results": {"notes": ["Its heat of solution on Fe is −3.01 eV, counted from black P (space group Cmce; measured enthalpies usually start from red P or else from white P, which lies higher), so dissolving it gives off heat. By these energies the host lies above a mixture of other phases, and so can't grow in equilibrium. The conditions that those would set stand in for its growth, with a chemical potential, counted from the element at 0 K, of −0.30 eV for Fe. The heat would be −2.86 eV on Fe, −1.76 eV on Zr1, −1.70 eV on N, −1.62 eV on N, −1.60 eV on Zr1, 1.56 eV on Zr2, 1.61 eV on Zr2 and 1.67 eV on Zr2. At saturation the heat on Fe is 0.75 eV, with chemical potentials, counted from the elements at 0 K, of −3.76 eV for P and −0.30 eV for Fe, in equilibrium with solid ZrFe₂ from the Materials Project, solid Zr₄N from Alexandria, solid Zr₂N from the Materials Project and solid Zr₃P from the Materials Project. That heat depends on how stable solid Zr₄N really is, for which only a predicted structure was used. The higher the heat at saturation, the less dissolves. The host lies 55 meV per atom above its competing phases of other formulas, and is taken as level with them for the chemical potentials, which is a convention: setting them by the host and some of those phases could move a heat by many times that much.", "With the P on Fe, relaxing moves the nearest atoms: 6 Zr by between 0.34 Å inwards and 0.16 Å outwards; 3 Fe by 0.23 to 0.33 Å outwards. The P ends 0.52 Å off the site, and as nearest neighbours has 7 Zr at 2.64 to 3.01 Å. By the cell's stress and the host's bulk modulus, each atom of P would swell the crystal by 4.2 Å³, or 26% of a mean atom's volume. The P itself has next to no moment. The cell has a net moment of 0.42 μB.", "On Fe the P would change the volume by +5.5 Å³, ends 0.56 Å off the site, and has 7 Zr at 2.64 to 3.00 Å. On Zr1 it would change the volume by −13.3 Å³, and has 6 Fe at 2.48 Å and 2 Zr at 3.12 Å. On N it would change the volume by +21.9 Å³, and has 6 Zr at 2.46 Å. On N it would change the volume by +21.0 Å³, and has 6 Zr at 2.46 Å.", "No site between the atoms was calculated. Each cell was relaxed again after the P had been pushed 0.3 Å off its place, so that no symmetry could hold it. That gained no more than 0.02 eV. A lower form may still have been missed. Zero-point motion and the entropy of vibrations are left out.", "The remaining notes are on the crystal's structure and ground state.", "In its magnetic order, a distortion strains the crystal by up to 0.3% and shifts atoms by up to 0.03 Å, which is averaged out in the structure that is given."]}, "run_times": {"this_property": ["Choice of a supercell: 2 s on 16 vCPUs (AMD EPYC).", "r²SCAN single point, 14 runs (56 atoms, 150 k-points, spin-polarised): 3.2 to 9.8 min each on 16 vCPUs, summing to 81 min.", "r²SCAN relaxation in a fixed cell, 27 runs (56 atoms, 24 k-points, spin-polarised): from 84 s (5 steps) to 5.7 min (12 steps) on 16 vCPUs (AMD EPYC), summing to 79 min.", "Together these used 43 vCPU-hours.", "Its runs, timed or not, include those on the perfect crystal, but not any shared ones behind its elements' energies and its competing phases."]}}